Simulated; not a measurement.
{"formula": "YTi(PO4)2", "space_group": "C2", "property": "relaxed structure and formation energy", "method": {"name": "r²SCAN+U (U = 1.4 eV on Ti)", "program": "dft", "known_error": "On oxides and halides with a U in our tests, it missed measured formation enthalpies by 0.03 eV per atom and volumes by 1% on average. Its competing phases and elements may have used one too. Put on one zero, their energies agreed within 0.13 meV per atom in nine of ten, but about one magnetic run in fifty ended in another state."}, "notes": ["The hull is built from a list of measured and predicted phases of these elements, in the same method. Most of those were relaxed by a learned potential and then loosely by DFT, which in a few left the potential's cell as it was.", "The energies of the metals with a U, and of O₂, F₂ and Cl₂, each have a shift that is fitted to measured formation enthalpies.", "A label such as O1 counts that element's sites, in the structure's order.", "Our list of phases has no other structure of this formula, so none was compared.", "In our tests on six oxides and oxyhalides of Ti or V with one d electron, the gap in r²SCAN with a U was 0.1 to 0.7 eV too narrow in three, but about 0.8 too wide in the three whose measured gaps are only 0.1 to 0.2 eV.", "r²SCAN+U can choose the wrong magnetic order, or give one to a crystal that really has none.", "A U can give moments to a compound with one d electron that really has none, as it does the metal SrVO₃, and VO₂, whose ions really pair."], "caution": "Some of these results are doubtful; see the notes after them.", "structure": {"cell": {"a": 7.818, "b": 5.245, "c": 7.04, "beta": 92.36}, "sites": [["Y", "2a", 0, 0, 0], ["Ti", "2b", 0, 0.9534, 0.5], ["P", "4c", 0.1362, 0.4493, 0.2628], ["O", "4c", 0.0068, 0.2262, 0.2809], ["O", "4c", 0.0451, 0.7112, 0.2566], ["O", "4c", 0.2206, 0.3978, 0.0741], ["O", "4c", 0.2424, 0.9406, 0.5633]], "relaxed_in": "r²SCAN+U (U = 1.4 eV on Ti)", "before_relaxation": {"source": "a calculated one from the Alexandria database", "space_group": "C2", "cell": {"a": 8.14, "b": 5.373, "c": 6.958, "beta": 91.8}, "sites": [["Y", "2a", 0, 0, 0], ["Ti", "2b", 0, 0.9922, 0.5], ["P", "4c", 0.1455, 0.4921, 0.2637], ["O", "4c", 0.0338, 0.2543, 0.273], ["O", "4c", 0.0386, 0.7351, 0.2689], ["O", "4c", 0.2312, 0.4844, 0.0709], ["O", "4c", 0.2344, 0.9915, 0.5617]]}}, "values": {"formation_energy_eV_per_atom": -3.097, "energy_above_hull_meV_per_atom": 44, "band_gap_eV": 2.19, "gap_is_direct": false, "least_direct_gap_eV": 2.31, "density_g_per_cm3": 3.76, "volume_Å3_per_atom": 12.02, "magnetic_order": "ferromagnetic", "kind_of_order_is_decided_in_this_method": false, "net_moment_μB_per_formula_unit": 1.0, "dimensions_of_bonding": 3, "is_polar": true, "nearest_neighbours_Å": {"P–O": 1.52, "Ti–O": 1.93, "Y–O": 2.3}, "neighbours": {"Y": "8 O (6 at 2.30 to 2.37 and 2 at 2.74 Å)", "Ti": "6 O (2 at 1.93, 2 at 2.11 and 2 at 2.17 Å) [TiO₆ octahedron, uneven bonds, angles 79 to 108°]", "P": "4 O at 1.52 to 1.56 Å", "O1 and O2": "1 P at 1.55 to 1.56 Å, 1 Ti at 2.11 to 2.17 Å and 1 Y at 2.30 to 2.37 Å", "O3": "1 P at 1.53 Å and 2 Y at 2.33 and 2.74 Å", "O4": "1 P at 1.52 Å and 1 Ti at 1.93 Å (P–O–Ti 139°)"}, "shortest_distances_of_other_pairs_Å": {"Y–Ti": 3.53}, "lowest_mixture_of_other_formulas": [{"formula": "TiPO4", "space_group": "Cmcm", "share_of_atoms": 0.5, "formation_energy_eV_per_atom": -2.883, "structure_is_from": "the Materials Project"}, {"formula": "YPO4", "space_group": "I4_1/amd", "share_of_atoms": 0.5, "formation_energy_eV_per_atom": -3.399, "structure_is_from": "the Materials Project"}], "energy_above_that_mixture_meV_per_atom": 44}, "notes_on_the_results": {"notes": ["DFT reaches this structure both by itself and after a learned potential has taken the relaxation's first steps. No distortion of lower symmetry was looked for, except any that an order of spins or orbitals brings, so the crystal may be unstable against one.", "Another state ties with parallel spins, which are shown by convention.", "The lowest orders that were compared lie within 1 meV per magnetic atom of each other, so in this method the crystal would order only below about 10 K, if at all, unless other pairs of spins couple more strongly.", "The crystal's relaxation moved far from the starting structure.", "Through its 8 O, Y shares edges with 2 Ti and 2 P, and corners with 4 Y and 4 P. Through its 6 O, Ti shares edges with 2 Y, and corners with 6 P. Through its 4 O, P shares an edge with 1 Y, and corners with 2 Y and 3 Ti.", "The formation energy is relative to hcp Y (ferromagnetic in r²SCAN, unlike the real metal; the moments lower that metal by about 40 meV per Y atom), Ti's fitted energy, black P (measured enthalpies usually start from red P or else from white P, which lies higher) and O₂'s fitted energy.", "The magnetic order is undecided, since the lowest states are too close to rank with confidence.", "The gap depends on the order: in r²SCAN+U and on the same k-points, another state, with opposed spins and no net moment, has a gap that is 0.15 eV wider.", "Occupations of the d shells' natural orbitals, out of 1 for each spin, with U = 1.4 eV on Ti: Ti, majority 0.99, 0.24, 0.16, 0.11, 0.10 and minority 0.21, 0.16, 0.10, 0.09, 0.04.", "The electrons with a U may settle in several states, and this is the lowest that a search found in this cell.", "The band gap is indirect, from a point near k = (0, 0.47, 0.5) to the zone-boundary point k = (1, 0, −0.5). Both edges of the gap belong to the majority spin. The least direct gap within one spin lies at a point near k = (0.06, 0.59, −0.5). Here k is in the reciprocal axes of the conventional cell."]}, "run_times": {"relaxation_and_ground_state": ["The learned potential PET-MAD, first guess at the structure, which DFT may not use (12 atoms): 15 s on 4 vCPUs (AMD EPYC).", "r²SCAN+U single point, 15 runs: from 9 s (12 atoms, 60 k-points, light settings) to 31 s (24 atoms, 36 k-points, spin-polarised, light settings) on 4 vCPUs (AMD EPYC), summing to 4.5 min.", "r²SCAN+U single point, 5 runs (spin-polarised): from 19 s (12 atoms, 288 k-points) to 70 s (24 atoms, 144 k-points) on 16 vCPUs (AMD EPYC), summing to 2.5 min.", "r²SCAN+U search for the lowest filling of the orbitals, 3 runs (12 atoms, 18 k-points, spin-polarised, light settings): 9 to 17 s each on 4 vCPUs (AMD EPYC), summing to 43 s.", "r²SCAN+U relaxation, 2 runs (12 atoms, spin-polarised): 14 s (60 k-points, 6 steps) and 17 s (48 k-points, 7 steps) on 16 vCPUs (AMD EPYC).", "r²SCAN+U single point with band energies, 2 runs (12 atoms, 288 k-points, spin-polarised): 23 s (bands at 128 k-points) and 24 s (bands at 63 k-points) on 16 vCPUs (AMD EPYC).", "Together these used 83 vCPU-minutes."]}}